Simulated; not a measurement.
{"material": "amorphous SiO₂/largely crystalline HfO₂ with an oxide layer of 75% Cs and 25% Ga", "family": "dipole layers between amorphous silica and largely crystalline hafnia", "design": {"dopant": "Ga", "codopant": "Cs", "share": 75}, "added_cations_1e14_per_cm2": {"Cs": 5.44, "Ga": 1.81}, "method": "Learned potentials made this structure. NEP89 quenched the two films, and PET-MAD relaxed them, and then, with every mass set to 25 u, melted the middle of the stack at 5000 K, held it at 3200 K for 4.5 ps, cooled it to 1400 K in 9 ps and then to 100 K, and relaxed it. r²SCAN at 500 eV (PAW, Γ point, dipole correction) then relaxed it for up to 12 steps, towards 0.12 eV/Å. Atoms tagged 0 stayed where the potentials put them, and those tagged 2 moved as one body. The undoped stacks' and crystalline oxides' values were calculated beforehand in the DFT code, with the same PAW files. A threshold shift is the vacuum step of a blank, which is the same stack with a layer of HfO₂, less this stack's.", "check_against_measurements": "This method missed its check: for six elements, differences between mean shifts were 0.32 V off, where 0.25 was allowed and predicting no change gives 0.44. That supports a large change's direction, and not its size. The other quantities are unchecked. No measured shift was compared for Cs. No measured shift was compared for Ga.", "limits": "There is no silicon channel, gate metal or fixed charge, and the layer was put at the interface by hand. The potentials have no explicit long-range electrostatics. PET-MAD's energies favour large dipoles more than r²SCAN's do, so it probably exaggerates differences between layers. The slab's free faces can set its gap. The melt's height is fixed by an assumed volume for each oxide, which the added thickness mostly repeats.", "note": "This is one small glass. Its step scatters from glass to glass by 0.6 to 1.2 V, depending on the layer, so only the mean of many is a prediction. A state's shares are as the DFT code divides it among the atoms, and another division would give other shares.", "zero_of_the_shifts": "The blank only adds HfO₂ to HfO₂, which should shift nothing, yet its vacuum step lies 0.26 ± 0.05 V from that of the stack with no layer, for an unknown cause. So the zero of these shifts is unsure by about that much, and those from the blank were mostly more negative than the measured ones.", "threshold_shift_of_all_cells_V": {"mean": -1.679, "standard_error": 0.126, "cells": 123, "mean_from_the_stack_with_no_layer": -1.419}, "r2SCAN": {"vacuum_step_hafnia_less_silica_eV": 1.772, "slab_gap_eV": 1.018, "highest_filled_state_shares": {"O": 0.91, "Si": 0.0, "Hf": 0.06, "Cs": 0.04, "Ga": 0.0}, "lowest_empty_state_shares": {"O": 0.56, "Si": 0.09, "Hf": 0.0, "Cs": 0.01, "Ga": 0.34}, "threshold_shift_V": -3.668, "largest_force_left_eV_per_angstrom": 0.118, "dopants": {"Cs": {"effective_coordination_number": 5.06, "oxygen_bond_angstrom": 3.056, "share_of_its_oxygens_on_Si": 0.63, "share_of_its_oxygens_on_Hf": 0.37}, "Ga": {"effective_coordination_number": 3.22, "oxygen_bond_angstrom": 1.803, "share_of_its_oxygens_on_Si": 0.5, "share_of_its_oxygens_on_Hf": 0.5}}, "Si_O_Si_bridges": 45, "oxygens_on_one_Si": 6, "O_O_bonds": 0}, "structure_from_the_learned_potentials": {"cell_angstrom": [10.5, 10.5, 30.0], "elements": "O O O O Si Si O Si Si Si Si O O Si O O O O Si O O O Si O O O Si Si O Si Si Si Si O O O O Si O O O Si O Si O O O O Si O O O O O O Si Si O Si O O O O O Si O O O O Si O O Hf O O O O O O O O O O O O O O Hf O Hf O Hf O O Hf O O O O O Hf Hf O Hf O O O O O Hf O Hf Hf Hf O Hf O Hf O Hf O O O O O O Hf Hf Hf O Hf O O O Hf Hf Hf O O O O Hf Hf O Cs Cs O Ga Cs O O O O Cs O Ga Cs Cs", "tags": "11100110101111110100100100100100010101110111101110000011010011101010010111211112112221122211221212112121222222211222121212121112221211212112111211111111111111", "positions_angstrom": [[1.018, 3.341, 10.689], [0.41, 6.672, 13.434], [1.263, 4.27, 13.149], [1.158, 9.436, 7.289], [10.282, 9.322, 8.095], [6.968, 5.637, 12.288], [3.682, 0.335, 12.881], [3.871, 9.848, 6.603], [0.755, 3.024, 12.271], [7.702, 5.45, 6.554], [2.839, 0.696, 8.882], [4.264, 6.667, 10.838], [1.287, 5.868, 11.008], [9.425, 7.324, 13.149], [4.091, 8.436, 12.719], [9.78, 2.702, 12.817], [6.388, 6.367, 6.355], [1.577, 9.213, 12.092], [8.786, 3.986, 8.947], [4.925, 8.612, 6.433], [10.213, 4.786, 9.009], [4.45, 1.598, 8.924], [5.206, 7.167, 7.116], [9.858, 0.187, 12.02], [5.641, 7.363, 8.681], [8.546, 9.056, 5.515], [4.249, 6.885, 12.454], [4.771, 2.083, 7.411], [7.656, 3.997, 5.82], [1.079, 4.734, 9.838], [1.164, 9.407, 5.677], [3.706, 4.853, 8.011], [9.131, 0.048, 5.918], [4.888, 4.772, 9.228], [3.899, 6.18, 7.076], [8.562, 3.559, 10.482], [9.299, 10.493, 7.548], [7.447, 2.86, 11.453], [8.959, 0.836, 14.617], [5.689, 6.346, 13.041], [9.624, 7.906, 7.634], [0.106, 9.389, 11.387], [2.999, 6.11, 13.088], [9.132, 1.2, 13.107], [2.757, 0.532, 10.482], [0.422, 7.996, 5.269], [1.892, 1.591, 8.086], [6.804, 6.054, 10.696], [5.461, 6.265, 9.863], [3.931, 3.467, 7.179], [6.352, 2.299, 7.279], [4.395, 0.877, 6.368], [0.125, 0.099, 5.211], [2.744, 9.601, 5.418], [2.504, 9.274, 14.714], [2.831, 9.417, 13.204], [9.46, 7.758, 5.999], [9.634, 8.127, 11.719], [7.792, 2.586, 6.625], [8.871, 6.288, 5.778], [6.429, 2.377, 10.312], [7.693, 1.512, 12.308], [6.789, 4.029, 12.38], [8.246, 1.367, 5.636], [2.98, 1.352, 11.86], [8.867, 2.793, 7.836], [1.613, 1.718, 12.621], [2.251, 5.004, 8.71], [7.91, 5.144, 8.16], [1.47, 5.784, 12.636], [3.472, 9.816, 8.191], [0.034, 9.466, 9.715], [1.906, 2.55, 19.129], [7.279, 9.678, 17.196], [1.474, 9.536, 24.786], [5.657, 9.498, 20.775], [0.738, 7.813, 19.117], [3.267, 0.682, 19.125], [5.681, 6.043, 20.976], [6.716, 6.037, 24.789], [8.594, 0.776, 18.961], [8.456, 7.706, 19.164], [1.788, 7.785, 22.969], [9.531, 9.54, 24.736], [9.528, 6.044, 24.743], [5.967, 7.668, 19.019], [6.087, 0.83, 19.12], [5.568, 0.788, 24.357], [4.318, 4.295, 22.776], [8.16, 6.041, 23.267], [5.696, 2.611, 20.817], [4.572, 7.775, 20.623], [4.318, 0.788, 22.771], [7.044, 4.29, 22.973], [7.172, 6.046, 19.598], [7.043, 0.789, 22.972], [3.206, 7.757, 19.113], [4.274, 6.048, 24.734], [8.414, 6.059, 21.178], [3.15, 6.062, 21.152], [5.572, 4.289, 24.36], [4.616, 0.838, 20.602], [7.042, 7.789, 22.975], [4.522, 4.284, 20.626], [1.791, 0.788, 22.969], [9.57, 0.789, 22.783], [9.53, 2.539, 24.738], [6.717, 9.539, 24.789], [1.789, 4.291, 22.963], [2.906, 9.537, 23.253], [4.275, 9.54, 24.726], [9.839, 0.792, 20.584], [1.919, 9.531, 19.593], [0.326, 0.787, 24.364], [9.57, 4.291, 22.784], [5.568, 7.788, 24.361], [0.705, 4.45, 19.07], [0.326, 4.288, 24.364], [0.424, 6.066, 21.004], [0.324, 7.786, 24.367], [0.447, 9.533, 20.997], [1.472, 6.034, 24.787], [8.398, 9.554, 21.03], [1.473, 2.541, 24.78], [8.465, 4.403, 19.168], [5.964, 4.411, 19.034], [7.147, 2.68, 19.346], [2.909, 6.039, 23.255], [8.158, 9.539, 23.265], [4.276, 2.54, 24.725], [9.85, 4.272, 20.633], [6.717, 2.539, 24.784], [3.172, 9.499, 21.152], [1.871, 2.582, 17.257], [8.16, 2.539, 23.263], [9.805, 7.814, 20.663], [2.907, 2.54, 23.251], [3.204, 2.561, 21.048], [8.407, 2.518, 21.041], [9.571, 7.786, 22.783], [0.412, 2.531, 20.706], [1.861, 6.063, 19.593], [7.133, 9.436, 19.313], [4.318, 7.787, 22.773], [4.448, 5.989, 16.745], [3.922, 1.161, 16.222], [3.739, 2.772, 11.6], [7.828, 0.847, 17.179], [10.016, 3.807, 16.194], [7.364, 2.531, 17.227], [0.769, 0.631, 19.077], [8.41, 6.06, 12.773], [8.859, 8.125, 14.343], [7.066, 9.947, 9.895], [3.21, 4.459, 19.108], [4.786, 2.957, 10.206], [0.052, 9.26, 16.266], [6.5, 9.492, 14.389]]}, "structure_after_r2SCAN": {"cell_angstrom": [10.5, 10.5, 30.0], "elements": "O O O O Si Si O Si Si Si Si O O Si O O O O Si O O O Si O O O Si Si O Si Si Si Si O O O O Si O O O Si O Si O O O O Si O O O O O O Si Si O Si O O O O O Si O O O O Si O O Hf O O O O O O O O O O O O O O Hf O Hf O Hf O O Hf O O O O O Hf Hf O Hf O O O O O Hf O Hf Hf Hf O Hf O Hf O Hf O O O O O O Hf Hf Hf O Hf O O O Hf Hf Hf O O O O Hf Hf O Cs Cs O Ga Cs O O O O Cs O Ga Cs Cs", "tags": "11100110101111110100100100100100010101110111101110000011010011101010010111211112112221122211221212112121222222211222121212121112221211212112111211111111111111", "positions_angstrom": [[1.036, 3.302, 10.639], [0.426, 6.661, 13.415], [1.132, 4.212, 13.101], [1.158, 9.436, 7.289], [10.282, 9.322, 8.095], [6.948, 5.632, 12.316], [3.617, 0.23, 12.913], [3.871, 9.848, 6.603], [0.69, 2.956, 12.208], [7.702, 5.45, 6.554], [2.856, 0.687, 8.899], [4.286, 6.869, 10.888], [1.21, 5.838, 10.977], [9.409, 7.29, 13.22], [3.917, 8.318, 13.055], [9.696, 2.612, 12.667], [6.388, 6.367, 6.355], [1.534, 9.175, 12.069], [8.786, 3.986, 8.947], [4.925, 8.612, 6.433], [10.227, 4.761, 8.931], [4.45, 1.598, 8.924], [5.206, 7.167, 7.116], [9.805, 0.194, 11.76], [5.641, 7.363, 8.681], [8.546, 9.056, 5.515], [4.199, 6.86, 12.529], [4.771, 2.083, 7.411], [7.656, 3.997, 5.82], [1.061, 4.708, 9.806], [1.164, 9.407, 5.677], [3.706, 4.853, 8.011], [9.131, 0.048, 5.918], [4.81, 4.847, 9.278], [3.899, 6.18, 7.076], [8.633, 3.637, 10.496], [9.299, 10.493, 7.548], [7.431, 2.94, 11.342], [8.703, 0.642, 14.287], [5.652, 6.31, 13.061], [9.624, 7.906, 7.634], [0.071, 9.329, 11.367], [2.988, 5.911, 12.962], [8.994, 1.122, 12.858], [2.793, 0.486, 10.486], [0.422, 7.996, 5.269], [1.888, 1.572, 8.113], [6.76, 6.048, 10.718], [5.417, 6.319, 9.908], [3.931, 3.467, 7.179], [6.352, 2.299, 7.279], [4.395, 0.877, 6.368], [0.125, 0.099, 5.211], [2.744, 9.601, 5.418], [2.13, 9.447, 14.76], [2.665, 9.394, 13.315], [9.46, 7.758, 5.999], [9.568, 8.127, 11.794], [7.792, 2.586, 6.625], [8.871, 6.288, 5.778], [6.455, 2.707, 10.08], [7.602, 1.483, 11.986], [6.787, 4.016, 12.376], [8.246, 1.367, 5.636], [2.966, 1.268, 11.895], [8.867, 2.793, 7.836], [1.575, 1.672, 12.578], [2.251, 5.004, 8.71], [7.91, 5.144, 8.16], [1.416, 5.711, 12.601], [3.472, 9.816, 8.191], [0.045, 9.351, 9.694], [1.953, 3.767, 19.091], [7.226, 10.839, 17.206], [1.493, 10.79, 24.722], [5.674, 10.763, 20.737], [0.724, 9.052, 19.065], [3.253, 1.906, 19.087], [5.704, 7.29, 20.944], [6.735, 7.292, 24.724], [8.528, 2.142, 18.924], [8.461, 8.936, 19.086], [1.807, 9.04, 22.905], [9.55, 10.795, 24.672], [9.547, 7.3, 24.679], [5.962, 8.912, 19.004], [6.048, 2.062, 18.97], [5.588, 2.043, 24.293], [4.338, 5.55, 22.712], [8.18, 7.296, 23.202], [5.724, 3.828, 20.768], [4.561, 9.022, 20.577], [4.337, 2.043, 22.707], [7.063, 5.545, 22.909], [7.154, 7.286, 19.558], [7.062, 2.044, 22.908], [3.186, 9.049, 19.081], [4.293, 7.302, 24.67], [8.445, 7.308, 21.095], [3.178, 7.31, 21.067], [5.592, 5.544, 24.296], [4.614, 2.072, 20.554], [7.062, 9.044, 22.911], [4.538, 5.534, 20.588], [1.811, 2.043, 22.905], [9.59, 2.044, 22.718], [9.549, 3.794, 24.673], [6.736, 10.794, 24.724], [1.808, 5.546, 22.899], [2.925, 10.792, 23.188], [4.294, 10.795, 24.662], [9.829, 2.051, 20.512], [1.898, 10.769, 19.572], [0.345, 2.042, 24.3], [9.589, 5.546, 22.72], [5.587, 9.043, 24.297], [0.718, 5.687, 18.97], [0.346, 5.543, 24.3], [0.465, 7.302, 20.92], [0.343, 9.041, 24.303], [0.45, 10.786, 20.949], [1.492, 7.289, 24.723], [8.424, 10.795, 20.948], [1.492, 3.796, 24.716], [8.472, 5.636, 19.1], [5.964, 5.651, 19.012], [7.178, 3.959, 19.352], [2.928, 7.294, 23.191], [8.178, 10.794, 23.201], [4.295, 3.795, 24.661], [9.88, 5.526, 20.569], [6.736, 3.794, 24.72], [3.198, 10.764, 21.093], [2.086, 3.78, 17.192], [8.18, 3.794, 23.199], [9.818, 9.043, 20.61], [2.927, 3.795, 23.186], [3.223, 3.796, 20.953], [8.44, 3.799, 21.001], [9.59, 9.041, 22.718], [0.434, 3.777, 20.62], [1.892, 7.309, 19.507], [7.131, 10.604, 19.319], [4.337, 9.042, 22.709], [4.48, 5.401, 16.496], [3.332, 1.467, 16.191], [3.809, 2.653, 11.68], [7.348, 2.08, 17.358], [9.97, 4.933, 16.335], [7.191, 3.811, 17.144], [0.746, 1.863, 18.979], [8.4, 6.036, 12.774], [8.845, 7.981, 14.479], [7.119, 9.885, 10.002], [3.224, 5.676, 19.067], [4.743, 2.94, 10.239], [-0.37, 9.786, 16.383], [6.437, 9.39, 15.006]]}, "run_times": ["melt and quench of 2 cells with the learned potential PET-MAD, 64 runs (158 atoms): 3,193 to 6,081 s each on 4 vCPUs (AMD EPYC).", "r²SCAN relaxation, 125 runs (158 atoms): 126 to 1,366 s each on 16 vCPUs (AMD EPYC, Intel Xeon).", "HSE06 single point, 4 runs (158 atoms): 643 to 978 s each on 16 vCPUs (AMD EPYC, Intel Xeon)."]}